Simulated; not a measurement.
{"film": "amorphous In–Ga–Zn oxide (In:Ga:Zn = 2:3:1)", "defect": "two H in an oxygen vacancy", "method": "Plane-wave PAW DFT in VASP 6.6.1, with the potentials In_d, Ga_d_GW, Zn, O and H, at 450 eV, in a periodic amorphous cell of about 72 metal atoms, made self-consistent at the one k-point (¼, ¼, ¼). Each run begins with a rough one in PBEsol, which in a charged cell gives a BRMIX warning, as it starts from neutral atoms. Every run is a single point at a structure that r²SCAN relaxed in our DFT code, in a cell that a learned potential had quenched. A defect's structure is a minimum from a search about one site. It needn't be the lowest there, nor its charge the stable one. The cell has one defect for about 100 O, and a uniform background cancels any charge. Its O are matched to the perfect film's by the least movement, which also names any vacant site, and a distance from the defect is from the nearest of that site and its H. r²SCAN and LAK are meta-GGAs, and HSE06 is a screened hybrid. A quadrupole coupling, as NMR sees it, is C_Q = eQV_zz/h, where V_zz is the largest principal value in size of the electric field gradient at the nucleus, with the atoms at rest and no spin. η is that tensor's asymmetry, from 0 to 1, and near 1 the sign of C_Q means little. Q is 2.85783 for ²H, −25.58 for ¹⁷O, 772 for ¹¹⁵In, 107 for ⁷¹Ga and 122 for ⁶⁷Zn, in mb (Pyykkö, Mol. Phys. 116, 1328, 2018), the last good to 8%. The cores are frozen, so their polarisation is left out. The atoms described are any H, any hydroxyl's O, the nearest metal to any H on metal and, where electrons are trapped, the nearby metal or pair of metals whose spheres gain most s electrons in r²SCAN. Beside an H, those must also match the metals that hold the electrons in our DFT code. If that leaves no O or no metal, the most changed one is added, which is that within 4 Å whose 1s level the defect moves most, up or down. In, Ga and Zn count as bonded to O within 2.65, 2.35 and 2.5 Å, and to H within 2.45, 2.2 and 2.25, and H to O within 1.3.", "film's_making": "The film is modelled by 8 cubic, periodic and stoichiometric cells of 174 atoms, with no surface and no hydrogen of their own. A learned potential cooled each from a melt, at 10 K/ps from 1,900 to 700 K, at no pressure. r²SCAN relaxed the cells to zero pressure, though a cube keeps a shear stress of about 1 GPa, and aged them: it put a vacancy (neutral, and +2) or a proton at each O, or a hydride beside each metal atom, relaxed, undid that and relaxed again, and kept any form that was over 0.04 eV lower with no O–O or metal–metal bond. A wider search can still find lower ones. A sputtered or ALD film isn't made so, and its structure may differ.", "known_errors": "Against PySCF's r²SCAN with all electrons in 11 small molecules, the gradients at In, Ga and Zn were on average 10 to 12% too small with the usual potentials, and 2 to 4% with semicore ones, which free the next s and p shells. With either they were about 4% too small at O, and 3% too large at H. In four cells of amorphous InGaZnO₄, semicore potentials raised In's by 10%, Ga's by 9% and Zn's by 4%. No value here is corrected for that. In five defects' cells with the usual potentials, a cutoff of 600 eV or four k-points moved an element's in r²SCAN by under 1% on average. No larger cell was tried, and no second code has repeated a film.", "lab_check": "Against seven measured couplings of Zn, Ga and O in crystalline oxides and hydroxides, r²SCAN's median miss was 20%, which misses our bar of 15%, LAK's 20% and HSE06's 18%. r²SCAN's were 20 to 26% too small at three Ga, 43% at the one Zn, and up to 17% too large at three O. With semicore potentials, which we tried afterwards, its median miss was 18%. We found none at In or H, or in a film.", "series": "Quadrupole couplings: pairs of H in oxygen vacancies in amorphous In–Ga–Zn oxide (In:Ga:Zn = 2:3:1)", "cell": {"name": "cell 3, site 127", "atoms_with_no_defect": "In24 Ga36 Zn12 O102", "side_Å": 12.95, "film's_density_g/cm³": 5.81}, "charge": "+2", "hydrogen_is": "one H on metal and a hydroxyl", "metals_about_the_vacant_site_in_the_perfect_film": "InGa2Zn", "atoms_within_4_Å_of_the_defect_or_described_below,_by_their_numbers_in_this_cell,_xyz_in_Å": "the vacant site: 0.03 0.07 0.41; H 173: 0.00 0.00 0.00; H 174: 2.58 0.77 3.13; O 72: 3.01 -0.09 3.24; Ga 44: -1.56 0.01 -0.45; In 4: 1.46 -1.24 -1.01; Ga 37: 0.06 2.07 1.55; Ga 40: 1.84 -1.36 4.03; O 92: -1.31 2.32 0.34; O 126: -0.21 0.91 2.90; In 15: 4.80 0.30 4.55; O 88: 4.46 2.34 4.32; O 158: -2.60 0.26 1.11; O 82: 1.90 3.39 3.68; O 86: 0.31 -2.76 -0.12; Zn 67: -0.82 -0.92 2.88; O 87: 0.05 -1.04 -2.61; Zn 62: 4.18 -0.92 1.50; O 153: 2.53 0.56 -1.22; O 171: -1.92 1.09 -1.96; O 143: -2.47 -1.55 -0.77; O 75: 1.72 2.59 0.84; O 140: 1.05 -0.52 5.43; O 166: 0.51 2.30 -2.02; O 74: 0.79 -2.03 2.71; O 154: 5.70 -0.11 2.61; Ga 29: 2.04 2.36 -1.05; O 103: 2.74 -1.94 0.58; Ga 50: -1.11 2.90 -1.45; Ga 51: 2.37 3.98 1.94; Ga 39: 3.29 3.75 4.93; Ga 24: 1.37 -3.20 1.33; In 2: -0.14 0.77 -3.57; O 142: 3.93 0.41 -6.43; O 78: 2.99 -2.61 4.68; In 6: -1.44 -3.40 -0.97; Ga 46: -3.31 2.03 0.94", "nuclei": [{"nucleus": "²H of atom 173", "is": "an H on metal", "neighbours_(and_how_many_O_each_metal_has)": "Ga at 1.62 Å (3 O), In at 2.16 Å (5 O); nearest O at 2.69 and 2.78 Å", "C_Q_MHz": {"r²SCAN": 0.062, "LAK": 0.064, "HSE06": 0.063}, "η": {"r²SCAN": 0.37, "LAK": 0.38, "HSE06": 0.37}}, {"nucleus": "²H of atom 174", "is": "a hydroxyl's H", "neighbours_(and_how_many_O_each_metal_has)": "nearest O at 0.970 and 2.73 Å; its O has Ga at 1.90 Å (4 O), In at 2.25 Å (6 O), Zn at 2.25 Å (5 O)", "C_Q_MHz": {"r²SCAN": 0.289, "LAK": 0.29, "HSE06": 0.29}, "η": {"r²SCAN": 0.02, "LAK": 0.02, "HSE06": 0.02}}, {"nucleus": "¹⁷O of atom 72", "is": "a hydroxyl's O", "neighbours_(and_how_many_O_each_metal_has)": "Ga at 1.90 Å (4 O), In at 2.25 Å (6 O), Zn at 2.25 Å (5 O); H at 0.970 Å", "from_the_defect_Å": 0.97, "in_the_perfect_film": "Ga at 1.82 Å (4 O), Zn at 1.99 Å (5 O), In at 2.08 Å (6 O)", "moved_from_there_Å": 0.19, "in_the_perfect_film_in_r²SCAN": {"C_Q_MHz": 4.49, "η": 0.1}, "C_Q_MHz": {"r²SCAN": -6.4, "LAK": -6.61, "HSE06": -6.38}, "η": {"r²SCAN": 0.27, "LAK": 0.23, "HSE06": 0.29}}, {"nucleus": "⁷¹Ga of atom 44", "is": "the nearest metal to an H on metal", "neighbours": "O at 1.84, 1.89 and 1.90 Å; H at 1.62 Å; nearest metal Ga at 3.01 Å", "from_the_defect_Å": 1.62, "in_the_perfect_film": "O at 1.83, 1.88, 1.88 and 1.88 Å; nearest metal Ga at 3.01 Å", "moved_from_there_Å": 0.1, "in_the_perfect_film_in_r²SCAN": {"C_Q_MHz": 14.4, "η": 0.15}, "C_Q_MHz": {"r²SCAN": 12.9, "LAK": 13.1, "HSE06": 13.1}, "η": {"r²SCAN": 0.9, "LAK": 0.88, "HSE06": 0.91}}], "other_atoms_within_4_Å": {"columns": "the atom (and its neighbours), its distance from the defect in Å, C_Q in MHz in the perfect film in r²SCAN, the same here in r²SCAN, LAK and HSE06, and η here in r²SCAN", "rows": ["In 4 (5 O and 1 H, was 6 O) 2.16 224 267 266 281 0.20", "Ga 37 (4 O, was 5 O) 2.30 -11.8 -15.8 -15.9 -16.4 0.83", "Ga 40 (4 O) 2.43 10.1 15.8 16.0 16.8 0.64", "O 92 (Ga4) 2.62 2.67 -3.56 -3.45 -3.63 0.99", "O 126 (Ga2Zn) 2.64 -4.42 4.76 4.45 4.90 0.84", "In 15 (6 O) 2.67 123 243 242 256 0.18", "O 88 (InGa2) 2.73 4.30 4.21 3.87 4.46 0.50", "O 158 (InGa2) 2.73 3.81 3.55 3.37 3.72 0.48", "O 82 (Ga3) 2.76 5.60 4.93 4.61 5.08 0.41", "O 86 (In2Ga) 2.78 4.38 4.80 4.37 5.09 0.30", "Zn 67 (4 O) 2.80 21.8 37.2 37.9 37.7 0.74", "O 87 (In2Ga) 2.81 3.79 3.71 3.39 3.91 0.19", "Zn 62 (5 O) 2.84 20.7 21.8 22.4 22.0 0.89", "O 153 (InGa2) 2.87 5.75 6.06 5.61 6.31 0.46", "O 171 (InGa3) 2.95 3.25 3.00 2.87 3.08 0.55", "O 143 (In2Ga) 3.02 -2.14 -2.12 -2.07 2.22 0.95", "O 75 (Ga3) 3.05 6.05 5.96 5.53 6.17 0.25", "O 140 (Ga2Zn) 3.05 4.40 4.12 3.89 4.26 0.90", "O 166 (InGa2) 3.10 4.95 5.09 4.70 5.31 0.56", "O 74 (Ga2Zn) 3.21 4.87 5.69 5.30 5.88 0.48", "O 154 (In2GaZn) 3.28 3.03 2.92 2.80 3.04 0.32", "Ga 29 (4 O) 3.29 12.7 17.4 17.4 18.1 0.92", "O 103 (InGaZn2) 3.37 -0.94 0.99 0.85 1.10 0.68", "Ga 50 (5 O) 3.43 17.0 -13.6 13.9 14.2 1.00", "Ga 51 (4 O) 3.43 -11.7 -12.8 -12.7 -13.5 0.19", "Ga 39 (5 O) 3.56 15.0 12.8 12.9 13.1 0.59", "Ga 24 (5 O) 3.65 -11.5 10.0 10.0 10.4 0.27", "In 2 (6 O) 3.66 -254 -292 -291 -306 0.25", "O 142 (In2Zn) 3.67 6.87 7.12 6.65 7.34 0.63", "O 78 (Ga2Zn) 3.74 4.70 4.50 4.20 4.71 0.43", "In 6 (6 O) 3.82 231 216 215 225 0.82", "Ga 46 (5 O) 3.91 -14.6 -12.7 -12.8 -13.2 0.59"]}, "run_times": ["r²SCAN ground state, with core levels and field gradients, in VASP, 2 runs (174 to 175 atoms): 675 to 784 s each on 16 vCPUs (AMD EPYC, Intel Xeon).", "LAK ground state, with core levels and field gradients, in VASP (175 atoms): 593 s on 16 vCPUs (Intel Xeon).", "HSE06 ground state, with core levels and field gradients, in VASP (175 atoms): 3,708 s on 16 vCPUs (AMD EPYC)."]}